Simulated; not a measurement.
{"formula": "Ni9RhPt2", "space_group": "P4/mmm", "property": "magnetic moments under pressure", "method": {"name": "r²SCAN, from cells of slightly less and more volume with the shape and atoms relaxed, at 0 K", "program": "dft", "known_error": "In our tests of r²SCAN on three strongly magnetic metals, the net moment's fall with pressure was within 12% of the measured one in two of them, but three times too small in YFe₂, and in 29 crystals whose d ln m/d ln V was 1 or more, another meta-GGA found no magnetic order in half, and typically differed by a factor of two in the rest."}, "notes": ["The values leave out spin–orbit coupling.", "The remaining notes are on the crystal's structure and ground state.", "The magnetic orders were compared without spin–orbit coupling, which is strong on Rh, and can change which is lowest.", "r²SCAN can give a metal moments that are too large, or that the real one lacks, and can choose the wrong order."], "structure": {"cell": {"a": 3.613, "c": 10.827}, "sites": [["Ni", "1a", 0, 0, 0], ["Ni", "2e", 0, 0.5, 0.5], ["Ni", "2g", 0, 0, 0.3301], ["Ni", "4i", 0, 0.5, 0.1637], ["Rh", "1c", 0.5, 0.5, 0], ["Pt", "2h", 0.5, 0.5, 0.3331]], "relaxed_in": "r²SCAN", "starting_structure": "a calculated one from the Alexandria database"}, "values": {"log_moment_slope_with_log_volume": 0.64, "hydrostatic_bulk_modulus_GPa": 225}, "ground_state": {"method": "r²SCAN", "program": "dft", "energy_above_hull_meV_per_atom": 4, "magnetic_order": "ferromagnetic"}, "notes_on_the_results": {"notes": ["With 2% less and more volume (steps of 0.02 in ln V), and the shape and atoms relaxed, in the same magnetic order, the pressure changes by +4.73 and −4.26 GPa, which is a bulk modulus of 225 GPa. Each 1% of volume changes a by 0.34% and c by 0.32%.", "The integral of the spin density's size, which is 0.91 μB per atom, changes by −1.25% when squeezed and by +1.32% when stretched, so d ln m/d ln V is 0.64. The net moment changes by −0.090 and +0.099 μB per formula unit."]}, "run_times": {"this_property": ["r²SCAN relaxation in a fixed cell, 5 runs (12 atoms, 588 k-points, spin-polarised): from 9 s (1 step) to 55 s (4 steps) on 16 vCPUs, summing to 2.9 min."]}}